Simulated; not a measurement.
{"formula": "PrPt2", "space_group": "Fd-3m", "property": "electric field gradients and quadrupole couplings", "method": {"name": "r²SCAN", "program": "our DFT code", "known_error": "These runs use's own PAW data, which differ from the ground state's."}, "notes": ["The gradients are for atoms at rest. Vzz is the tensor's principal value of largest size.", "Spin–orbit coupling is left out, which can move the gradients at and beside Pt. In our tests it moved some heavy elements' by next to nothing, and Bi's in Bi₂Se₃ by over half.", "We haven't compared a gradient at Pt with measurement, so the known error doesn't cover it.", "In our tests on five metals of lanthanides with 4f in the core, each relaxed in both codes, our DFT code's and VASP's gradients at atoms other than the lanthanide and Pt differed by up to a quarter, and small ones and their asymmetries by more.", "The remaining notes are on the crystal's structure and ground state.", "Pr is calculated as trivalent, with its 4f electrons held in the core, so their moment and levels are left out. Its PAW file is pslibrary's, regenerated with an added f projector that was set by agreement with VASP.", "The ground state's values with spin–orbit coupling are our DFT code's without it, plus the changes that VASP finds in r²SCAN, since our DFT code can't add it with our PAW files that hold 4f electrons in the core."], "structure": {"origin_choice": 2, "cell": {"a": 7.79}, "sites": [["Pr", "8a", 0.125, 0.125, 0.125], ["Pt", "16d", 0.5, 0.5, 0.5]], "relaxed_in": "r²SCAN", "starting_structure": "a measured one from the Crystallography Open Database"}, "values": {"sites": {"Pr": {"Vzz_1e21_V_per_m2": 0.0}, "Pt": {"Vzz_1e21_V_per_m2": -22.2, "asymmetry": 0.0, "Vzz_axis": "along ⟨111⟩"}}}, "ground_state": {"method": "r²SCAN", "program": "our DFT code", "energy_above_hull_meV_per_atom": 0, "magnetic_order_without_4f_moments": "none"}, "notes_on_the_results": {"notes": ["Among the atoms of Pt, Vzz lies along 4 different directions.", "By Löwdin's projections in our DFT code, Pt's d orbitals hold 8.97 electrons, and dxy + dx²−y² − (dxz + dyz)/2 − dz² is +0.10, with z along the axis of Vzz. These counts move charge from anions to cations, so they compare only between sites with like neighbours, and to about 0.03 electron. A positive imbalance makes Vzz more positive, but uneven p orbitals, which aren't counted, often outweigh it.", "The gradient at Pt is what is left of large parts that cancel."]}, "run_times": {"this_property": ["Our DFT code, r²SCAN single point with electric field gradients (6 atoms, 15×15×15 k-mesh): 44 s on 4 vCPUs (Intel Xeon).", "Our DFT code, r²SCAN single point with electric field gradients on a coarser k-mesh as a check (6 atoms, 12×12×12 k-mesh): 16 s on 4 vCPUs (Intel Xeon).", "Our DFT code, r²SCAN single point (6 atoms, 9×9×9 k-mesh): 8 s on 4 vCPUs (AMD EPYC).", "Together these used 4.5 vCPU-minutes."]}}